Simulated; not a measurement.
{"formula": "Rb2KCuF6", "space_group": "Fm-3m", "property": "band gap", "method": {"name": "HSE06, without phonons or spin–orbit coupling", "program": "dft", "known_error": "In our tests on 44 magnetic insulators of 3d metals, HSE06 missed the measured gap, mostly an edge of absorption, by 0.7 eV on average, and was usually too wide."}, "notes": ["Whether the gap is direct is judged in the zone of the magnetic cell, which is twice as large as the crystal's primitive cell and folds its bands.", "Excitations within a partly filled d shell can absorb light far below this gap.", "The remaining notes are on the crystal's structure and ground state.", "r²SCAN can choose the wrong magnetic order, or give one to a crystal that really has none."], "values": {"band_gap_eV": 4.39, "gap_type": "direct", "least_direct_gap_eV": 4.39}, "structure": {"cell": {"a": 8.754}, "sites": [["Rb", "8c", 0.25, 0.25, 0.25], ["K", "4a", 0, 0, 0], ["Cu", "4b", 0.5, 0.5, 0.5], ["F", "24e", 0.2841, 0, 0]], "relaxed_in": "r²SCAN", "starting_structure": "a calculated one from the Materials Project"}, "ground_state": {"method": "r²SCAN", "program": "dft", "energy_above_hull_meV_per_atom": 0, "band_gap_eV": 2.34, "magnetic_order": "antiferromagnetic"}, "run_times": {"this_property": ["HSE06 single point with band energies (20 atoms, 25 k-points, bands at 4 k-points, spin-polarised): 18 s on 16 vCPUs (AMD EPYC)."]}}